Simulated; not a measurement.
{"formula": "Ag2CuTe2S6", "space_group": "C2/m", "property": "plasma frequency and Fermi velocity", "method": {"name": "r²SCAN", "program": "The DFT code and BoltzTraP2 26.3.1", "known_error": "In our tests on 28 metals, its plasma frequencies missed the measured ones by 13% in the median and were mostly too high, most of all in the magnets Fe and FeSn, at 1.7 and 2.6 times the measured."}, "notes": ["BoltzTraP2 interpolated the bands from 1062 irreducible k-points. The sums over the Fermi surface are at 300 K, without spin–orbit coupling. The plasma frequency is Drude's, unscreened. All electrons are taken to have one mean free path λ, which isn't calculated. Correlations that make electrons heavier are left out.", "These are the figures of the magnetic order that is given, and can change much with that order."], "caution": "The crystal's structure or ground state is in some doubt; see the notes after the results.", "structure": {"cell": {"a": 6.538, "b": 11.428, "c": 6.791, "beta": 111.29}, "sites": [["Ag", "4g", 0, 0.1672, 0], ["Cu", "2c", 0, 0, 0.5], ["Te", "4h", 0, 0.3308, 0.5], ["S", "4i", 0.1966, 0, 0.2786], ["S", "8j", 0.2475, 0.3281, 0.2605]], "relaxed_in": "r²SCAN", "starting_structure": "a calculated one from the Alexandria database"}, "values": {"plasma_frequency_eV": 1.35, "rms_fermi_velocity_1e5_m_per_s": 2.28, "resistivity_times_mean_free_path_1e-16_ohm_m2": 65.7, "lowest_plasma_frequency_eV": 1.15, "highest_plasma_frequency_eV": 1.53, "resistivity_times_mean_free_path_along_best_axis_1e-16_ohm_m2": 52.0, "resistivity_times_mean_free_path_along_worst_axis_1e-16_ohm_m2": 91.1}, "ground_state": {"method": "r²SCAN", "program": "dft", "energy_above_hull_meV_per_atom": 104, "magnetic_order": "antiferromagnetic"}, "notes_on_the_results": {"notes": ["The plasma frequency is 1.53 eV along b, 1.35 at 9° from [101] and 1.15 at 7° from [10−1], with a root mean square of 1.35. On their own k-mesh, these sums have 0.29 states per eV and atom at the Fermi level.", "The resistivity times λ is 52.0 × 10⁻¹⁶ Ω m² along b, 64.7 at 5° from [101] and 91.1 at 3° from [10−1], with a harmonic mean of 65.7.", "The remaining notes are on the crystal's structure and ground state.", "Only some starts reach its moments, and DFT often gives such a metal moments that the real one lacks, so this one's may not be real.", "The ground state's Fermi level lies about 0.5 eV below a gap of about 0.3 eV, with 2 holes between them for every 22 atoms."]}, "run_times": {"this_property": ["r²SCAN single point with band energies, 9 runs (22 atoms, 256 k-points, spin-polarised): from 76 s (bands at 47 k-points) to 3.7 min (bands at 320 k-points) on 16 vCPUs (AMD EPYC), summing to 23 min.", "BoltzTraP2, band interpolation and Boltzmann transport, 4 runs (22 atoms, 12 bands): from 3 s (47 irreducible k-points) to 7 s (1,062 irreducible k-points) on 4 vCPUs, summing to 18 s.", "Together these used 6.3 vCPU-hours."]}}